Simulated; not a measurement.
{"formula": "SrAl12O19", "space_group": "P6_3/mmc", "property": "lattice thermal conductivity", "of": {"temperature_K": 300}, "method": {"name": "harmonic phonons by finite displacements in r²SCAN", "program": "Our DFT code for the forces and phonopy 4.13 for the interpolation, with our own scripts for the force constants and sums", "known_error": "In our tests of r²SCAN, 11 of 136 crystals with a measured structure had an imaginary mode, and in 7 crystals whose lowest mode was at 20i to 73i cm⁻¹, VASP's lay within 9 cm⁻¹ of it."}, "notes": ["The remaining notes are on the crystal's structure and ground state.", "The gap in r²SCAN is typically 20 to 30% too narrow, by our tests."], "caution": "Some of these results are doubtful; see the notes after them.", "values": {"conductivity_W_per_m_K": null}, "structure": {"cell": {"a": 5.572, "c": 21.923}, "sites": [["Sr", "2c", "1/3", "2/3", 0.25], ["Al", "2a", 0, 0, 0], ["Al", "2b", 0, 0, 0.25], ["Al", "4f", "1/3", "2/3", 0.5284], ["Al", "4f", "1/3", "2/3", 0.6906], ["Al", "12k", 0.1682, 0.3364, 0.1088], ["O", "4e", 0, 0, 0.1495], ["O", "4f", "1/3", "2/3", 0.0543], ["O", "6h", 0.8184, 0.6368, 0.25], ["O", "12k", 0.1548, 0.3096, 0.552], ["O", "12k", 0.4976, 0.9952, 0.1482]], "relaxed_in": "r²SCAN", "starting_structure": "a calculated one from the Materials Project"}, "ground_state": {"method": "r²SCAN", "program": "our DFT code", "energy_above_hull_meV_per_atom": 0, "magnetic_order": "none"}, "notes_on_the_results": {"notes": ["No conductivity was calculated, since the Boltzmann equation needs every phonon to be real.", "There are imaginary modes at 4 of the 4 wavevectors that were calculated. The lowest calculated mode is 128i cm⁻¹ at M. It has 93% of its kinetic energy on Al, and moves the atoms mostly along c. Al moves furthest. So the crystal would distort at 0 K, unless zero-point motion prevents it. Heat can make such a structure stable, which harmonic phonons can't show."]}, "run_times": {"this_property": ["Our DFT code, r²SCAN single point (64 atoms, 32 k-points): 41 s on 4 vCPUs (AMD EPYC).", "Our DFT code, r²SCAN single point, 100 runs: from 23 s (64 atoms, 32 k-points) to 2.5 min (128 atoms, 16 k-points) on 16 vCPUs, summing to 91 min.", "Our DFT code, r²SCAN DFPT permittivity and Born charges with their ground state (64 atoms, 32 k-points, 32-point k-mesh for the density and further k-points of its own for the field's response): 45 s on 16 vCPUs (AMD EPYC).", "phonopy, phonon spectrum and thermal properties from given force constants (64 atoms): 21 s on 4 vCPUs (AMD EPYC).", "phonopy, phonon density of states from given force constants (64 atoms): 9 s on 4 vCPUs (AMD EPYC).", "Together these used 24 vCPU-hours."]}}